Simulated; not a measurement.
{"material": "amorphous SiO₂/largely crystalline HfO₂ with an oxide layer of 75% Dy and 25% Rb", "family": "dipole layers between amorphous silica and largely crystalline hafnia", "design": {"dopant": "Rb", "codopant": "Dy", "share": 75}, "added_cations_1e14_per_cm2": {"Dy": 5.44, "Rb": 1.81}, "method": "Learned potentials made this structure. NEP89 quenched the two films, and PET-MAD relaxed them, and then, with every mass set to 25 u, melted the middle of the stack at 5000 K, held it at 3200 K for 4.5 ps, cooled it to 1400 K in 9 ps and then to 100 K, and relaxed it. r²SCAN in our DFT code at 500 eV (PAW, Γ point, dipole correction) then relaxed it for up to 12 steps, towards 0.12 eV/Å. Atoms tagged 0 stayed where the potentials put them, and those tagged 2 moved as one body. The undoped stacks' and crystalline oxides' values were calculated beforehand in our DFT code, with the same PAW files. A threshold shift is the vacuum step of a blank, which is the same stack with a layer of HfO₂, less this stack's. The learned potential is poor for open 4f shells, so it melted Y in place of Dy, and only the DFT relaxation tells the two apart. There Dy is trivalent, with its 4f electrons held in the core, so their levels are left out of the gap.", "check_against_measurements": "This method missed its check: for six elements, differences between mean shifts were 0.32 V off, where 0.25 was allowed and predicting no change gives 0.44. That supports a large change's direction, and not its size. The other quantities are unchecked. Measured with Dy alone, in other stacks: about −0.25 V from a 1 nm cap, of which an unknown share reached the interface (Van Elshocht et al., Journal of Vacuum Science and Technology B 27, 209, 2009). No measured shift was compared for Rb.", "limits": "There is no silicon channel, gate metal or fixed charge, and the layer was put at the interface by hand. The potentials have no explicit long-range electrostatics. PET-MAD's energies favour large dipoles more than r²SCAN's do, so it probably exaggerates differences between layers. The slab's free faces can set its gap. The melt's height is fixed by an assumed volume for each oxide, which the added thickness mostly repeats.", "note": "This is one small glass. Its step scatters from glass to glass by 0.6 to 1.2 V, depending on the layer, so only the mean of many is a prediction. A state's shares are as our DFT code divides it among the atoms, and another division would give other shares.", "caution": "Some of these results are doubtful; see the notes after them.", "zero_of_the_shifts": "The blank only adds HfO₂ to HfO₂, which should shift nothing, yet its vacuum step lies 0.26 ± 0.05 V from that of the stack with no layer, for an unknown cause. So the zero of these shifts is unsure by about that much, and those from the blank were mostly more negative than the measured ones.", "threshold_shift_of_all_cells_V": {"mean": -0.789, "standard_error": 0.092, "cells": 127, "mean_from_the_stack_with_no_layer": -0.521}, "r2SCAN": {"vacuum_step_hafnia_less_silica_eV": -0.202, "slab_gap_eV": 4.04, "highest_filled_state_shares": {"Si": 0.0, "O": 0.93, "Hf": 0.01, "Dy": 0.04, "Rb": 0.02}, "lowest_empty_state_shares": {"Si": 0.14, "O": 0.67, "Hf": 0.03, "Dy": 0.1, "Rb": 0.05}, "threshold_shift_V": -1.491, "largest_force_left_eV_per_angstrom": 0.452, "dopants": {"Dy": {"effective_coordination_number": 4.93, "oxygen_bond_angstrom": 2.243, "share_of_its_oxygens_on_Si": 0.38, "share_of_its_oxygens_on_Hf": 0.54}, "Rb": {"effective_coordination_number": 6.15, "oxygen_bond_angstrom": 2.95, "share_of_its_oxygens_on_Si": 0.64, "share_of_its_oxygens_on_Hf": 0.29}}, "Si_O_Si_bridges": 44, "oxygens_on_one_Si": 8, "O_O_bonds": 0}, "structure_from_the_learned_potentials": {"cell_angstrom": [10.5, 10.5, 29.0], "elements": "Si O O O O O Si O O O O O Si Si O Si O O O Si O O O Si O Si Si Si O O Si Si O Si Si Si O O O Si Si O Si O O Si O O O O O Si O Si O O O O Si O Si O Si O O O O O O O O O O O O O O O Hf Hf O O O O O Hf Hf Hf Hf O O O O O O O Hf O Hf Hf O Hf O Hf Hf O O O O O Hf O O O O O O Hf O O O Hf O O Hf Hf O Hf O O Hf O Hf Hf O Hf O O O O O O Hf Hf O Dy O Dy Rb O Dy Rb O O O O O Dy O Dy O Dy", "tags": "110111110011111110000100100001110110001000001000001010101010001011100111111222121221212111212211212222212221112112122112121111122212212211122211111111111111111111", "positions_angstrom": [[9.772, 2.549, 11.483], [0.627, 6.563, 12.18], [5.498, 1.942, 7.637], [5.422, 7.701, 11.498], [8.629, 1.645, 12.126], [3.608, 8.29, 9.606], [2.65, 7.037, 9.21], [2.708, 6.94, 13.211], [8.62, 5.064, 6.538], [3.021, 6.167, 7.844], [2.836, 1.557, 12.081], [6.908, 3.928, 10.732], [4.949, 8.773, 10.399], [6.124, 3.704, 12.157], [5.37, 5.188, 12.34], [6.044, 7.337, 15.318], [7.701, 6.257, 11.586], [2.45, 4.68, 5.635], [6.457, 4.384, 7.866], [3.416, 8.642, 6.098], [3.221, 0.674, 7.277], [8.258, 5.7, 9.124], [1.993, 8.897, 6.894], [6.089, 3.212, 6.815], [6.596, 7.231, 13.76], [8.752, 9.887, 7.16], [2.376, 6.126, 6.329], [6.188, 8.374, 7.649], [5.011, 3.895, 5.812], [3.816, 1.656, 9.727], [2.152, 5.894, 11.998], [4.19, 1.289, 11.25], [9.232, 0.253, 5.86], [8.123, 4.99, 10.6], [1.066, 7.454, 13.529], [0.744, 7.982, 7.421], [3.233, 3.182, 7.63], [9.786, 8.64, 7.332], [1.126, 7.623, 8.967], [7.53, 5.58, 7.653], [8.826, 3.444, 6.439], [0.48, 1.343, 7.478], [0.002, 1.269, 5.918], [3.533, 9.895, 5.068], [2.682, 6.1, 10.496], [3.462, 3.5, 6.031], [7.404, 2.807, 5.967], [4.726, 8.61, 7.032], [8.807, 0.345, 8.479], [3.287, 2.171, 5.124], [5.1, 6.038, 15.569], [3.953, 1.818, 8.179], [0.521, 2.616, 12.547], [2.821, 0.724, 5.671], [2.396, 4.334, 12.208], [9.991, 2.781, 5.511], [5.262, 2.33, 11.871], [9.069, 2.975, 7.981], [6.252, 6.571, 12.33], [6.768, 6.92, 7.231], [9.789, 1.638, 8.538], [0.836, 6.633, 6.491], [2.112, 2.839, 12.826], [7.237, 9.408, 6.986], [4.73, 10.229, 11.139], [10.282, 1.853, 10.054], [9.424, 4.131, 11.067], [3.229, 7.18, 5.417], [1.272, 0.677, 5.157], [5.674, 1.307, 15.288], [6.936, 3.499, 13.509], [6.118, 8.741, 9.24], [2.421, 8.986, 16.384], [8.917, 5.129, 20.24], [8.91, 1.754, 20.348], [10.039, 5.244, 23.883], [1.982, 5.25, 23.922], [7.55, 3.502, 22.114], [2.449, 1.727, 18.548], [0.834, 10.494, 23.503], [8.441, 5.052, 16.472], [10.077, 3.493, 21.925], [1.984, 8.743, 23.922], [9.608, 8.909, 16.571], [4.784, 5.256, 23.864], [10.304, 10.498, 19.801], [3.415, 8.748, 22.387], [10.398, 3.453, 19.863], [2.378, 5.204, 18.475], [3.636, 8.74, 20.275], [4.786, 1.755, 23.865], [0.816, 6.664, 14.91], [10.076, 6.996, 21.926], [4.825, 7.0, 21.905], [0.936, 5.263, 19.986], [6.213, 1.681, 20.068], [8.667, 5.251, 22.41], [0.921, 8.726, 19.898], [8.667, 1.751, 22.41], [0.835, 6.996, 23.504], [7.552, 7.003, 22.114], [6.075, 0.004, 23.497], [4.784, 8.753, 23.861], [7.681, 1.75, 18.683], [0.836, 3.495, 23.504], [2.296, 10.496, 22.104], [4.824, 3.499, 21.909], [1.18, 0.1, 18.114], [8.958, 0.257, 18.319], [3.681, 5.227, 20.212], [6.077, 3.502, 23.497], [9.061, 3.278, 18.35], [6.124, 8.625, 19.542], [7.224, 5.253, 23.927], [3.706, 1.748, 20.18], [2.299, 3.499, 22.107], [10.04, 8.752, 23.882], [2.306, 8.752, 18.413], [5.021, 8.655, 15.517], [1.986, 1.745, 23.922], [3.774, 10.309, 18.342], [6.077, 7.003, 23.494], [6.497, 3.356, 18.133], [6.145, 5.468, 19.452], [4.906, 7.03, 19.806], [7.879, 4.958, 18.318], [6.262, 0.215, 17.859], [3.416, 1.748, 22.39], [7.227, 1.755, 23.932], [7.549, 0.005, 22.115], [5.128, 3.534, 19.726], [7.224, 8.754, 23.928], [3.415, 5.25, 22.39], [5.118, 10.408, 19.811], [2.296, 6.998, 22.102], [8.667, 8.754, 22.408], [0.973, 1.693, 20.091], [1.07, 6.91, 18.03], [3.83, 3.511, 18.23], [4.823, 0.001, 21.908], [10.044, 1.745, 23.878], [10.075, 10.492, 21.923], [10.25, 6.988, 19.802], [4.714, 0.034, 16.408], [8.82, 6.866, 18.383], [3.117, 6.989, 15.705], [9.413, 1.172, 15.203], [0.421, 10.201, 15.696], [0.155, 3.585, 15.639], [2.66, 5.016, 16.462], [7.859, 8.901, 18.063], [9.47, 8.93, 11.073], [3.66, 7.057, 18.189], [7.28, 7.608, 16.296], [2.608, 2.922, 14.332], [8.948, 8.786, 20.237], [1.296, 3.415, 18.272], [7.674, 1.58, 14.126], [0.654, 8.978, 13.63], [9.572, 6.837, 16.256], [3.247, 1.503, 16.586], [4.085, 3.421, 15.854]]}, "structure_after_r2SCAN": {"cell_angstrom": [10.5, 10.5, 29.0], "elements": "Si O O O O O Si O O O O O Si Si O Si O O O Si O O O Si O Si Si Si O O Si Si O Si Si Si O O O Si Si O Si O O Si O O O O O Si O Si O O O O Si O Si O Si O O O O O O O O O O O O O O O Hf Hf O O O O O Hf Hf Hf Hf O O O O O O O Hf O Hf Hf O Hf O Hf Hf O O O O O Hf O O O O O O Hf O O O Hf O O Hf Hf O Hf O O Hf O Hf Hf O Hf O O O O O O Hf Hf O Dy O Dy Rb O Dy Rb O O O O O Dy O Dy O Dy", "tags": "110111110011111110000100100001110110001000001000001010101010001011100111111222121221212111212211212222212221112112122112121111122212212211122211111111111111111111", "positions_angstrom": [[9.529, 2.306, 11.45], [0.202, 6.033, 11.693], [5.498, 1.942, 7.637], [5.345, 7.534, 11.583], [8.362, 1.331, 11.922], [3.592, 8.127, 9.654], [2.591, 6.94, 9.227], [2.046, 6.268, 13.128], [8.62, 5.064, 6.538], [3.021, 6.167, 7.844], [2.63, 1.152, 11.912], [6.697, 3.742, 10.542], [4.935, 8.588, 10.428], [5.944, 3.487, 11.987], [5.092, 4.908, 12.129], [5.205, 6.47, 15.231], [7.5, 5.962, 11.651], [2.45, 4.68, 5.635], [6.457, 4.384, 7.866], [3.416, 8.642, 6.098], [3.221, 0.674, 7.277], [8.203, 5.628, 9.158], [1.993, 8.897, 6.894], [6.089, 3.212, 6.815], [6.256, 6.556, 13.89], [8.752, 9.887, 7.16], [2.376, 6.126, 6.329], [6.188, 8.374, 7.649], [5.011, 3.895, 5.812], [3.752, 1.554, 9.701], [1.744, 5.423, 11.714], [4.057, 1.058, 11.187], [9.232, 0.253, 5.86], [7.953, 4.793, 10.567], [0.331, 6.681, 13.233], [0.744, 7.982, 7.421], [3.233, 3.182, 7.63], [9.786, 8.64, 7.332], [1.109, 7.602, 8.961], [7.53, 5.58, 7.653], [8.826, 3.444, 6.439], [0.48, 1.343, 7.478], [0.002, 1.269, 5.918], [3.533, 9.895, 5.068], [2.574, 5.9, 10.429], [3.462, 3.5, 6.031], [7.404, 2.807, 5.967], [4.726, 8.61, 7.032], [8.807, 0.345, 8.479], [3.287, 2.171, 5.124], [4.257, 5.17, 15.074], [3.953, 1.818, 8.179], [0.263, 2.205, 12.529], [2.821, 0.724, 5.671], [2.038, 3.857, 11.753], [9.991, 2.781, 5.511], [5.071, 2.105, 11.865], [9.069, 2.975, 7.981], [6.018, 6.236, 12.305], [6.768, 6.92, 7.231], [9.789, 1.638, 8.538], [0.836, 6.633, 6.491], [1.872, 2.456, 12.591], [7.237, 9.408, 6.986], [4.687, 10.052, 11.107], [10.266, 1.747, 10.054], [9.191, 3.869, 11.07], [3.229, 7.18, 5.417], [1.272, 0.677, 5.157], [5.32, 0.696, 15.001], [6.87, 3.331, 13.264], [6.102, 8.606, 9.271], [1.416, 7.816, 16.09], [8.353, 4.142, 19.834], [8.368, 0.694, 19.949], [9.481, 4.194, 23.505], [1.424, 4.2, 23.544], [6.992, 2.452, 21.736], [1.925, 0.722, 18.174], [0.276, 9.445, 23.125], [7.617, 3.853, 15.972], [9.518, 2.444, 21.548], [1.425, 7.694, 23.545], [8.46, 7.833, 15.894], [4.225, 4.206, 23.486], [9.774, 9.487, 19.439], [2.856, 7.699, 22.01], [9.841, 2.414, 19.498], [1.834, 4.197, 18.259], [3.096, 7.735, 19.897], [4.227, 0.706, 23.488], [-0.126, 5.673, 14.42], [9.518, 5.946, 21.548], [4.266, 5.951, 21.528], [0.375, 4.192, 19.727], [5.689, 0.658, 19.68], [8.109, 4.202, 22.032], [0.361, 7.74, 19.536], [8.108, 0.702, 22.032], [0.276, 5.947, 23.127], [6.994, 5.954, 21.737], [5.517, -1.046, 23.12], [4.225, 7.704, 23.484], [7.172, 0.72, 18.283], [0.277, 2.446, 23.127], [1.738, 9.446, 21.727], [4.266, 2.449, 21.532], [0.641, -0.88, 17.75], [8.476, -0.799, 17.879], [3.175, 4.232, 19.882], [5.518, 2.453, 23.12], [8.508, 2.284, 17.967], [5.578, 7.647, 19.246], [6.665, 4.204, 23.549], [3.16, 0.667, 19.8], [1.74, 2.449, 21.73], [9.481, 7.702, 23.504], [1.758, 7.726, 18.074], [4.366, 7.885, 15.29], [1.427, 0.696, 23.544], [3.266, 9.3, 17.877], [5.518, 5.954, 23.117], [5.937, 2.32, 17.747], [5.617, 4.433, 19.087], [4.393, 6.033, 19.422], [7.315, 3.961, 17.914], [5.79, -0.768, 17.49], [2.857, 0.699, 22.013], [6.668, 0.705, 23.554], [6.99, -1.044, 21.738], [4.635, 2.522, 19.394], [6.665, 7.705, 23.55], [2.856, 4.201, 22.012], [4.543, 9.403, 19.445], [1.737, 5.949, 21.725], [8.108, 7.705, 22.031], [0.441, 0.661, 19.74], [0.688, 5.884, 17.892], [3.306, 2.529, 17.953], [4.265, -1.048, 21.531], [9.485, 0.696, 23.501], [9.516, 9.442, 21.545], [9.714, 5.93, 19.387], [4.348, -0.684, 16.051], [8.44, 5.766, 17.772], [2.2, 5.932, 15.421], [8.871, 0.386, 14.912], [-0.49, 9.161, 15.586], [-0.206, 2.685, 15.382], [2.041, 4.013, 16.262], [7.298, 7.804, 17.794], [9.612, 9.352, 11.067], [3.183, 6.072, 17.806], [6.216, 6.308, 16.465], [2.443, 2.63, 14.034], [8.388, 7.692, 19.819], [0.766, 2.395, 17.966], [7.256, 1.291, 13.948], [-0.043, 8.201, 13.449], [8.272, 5.789, 15.352], [2.838, 0.657, 16.211], [3.752, 2.706, 15.705]]}, "notes_on_the_results": {"known_limit": "Where our DFT code holds a lanthanide's 4f shell in the core, it uses pslibrary's PAW files with an added f projector. That projector was set by agreement with VASP, so a repeat in VASP isn't wholly independent. "}, "run_times": ["melt and quench of 2 cells with the learned potential PET-MAD, 64 runs (162 atoms): 2,013 to 7,165 s each on 4 vCPUs (AMD EPYC, Intel Xeon).", "r²SCAN relaxation in our DFT code, 127 runs (162 atoms): 134 to 1,082 s each on 16 vCPUs (AMD EPYC, Intel Xeon).", "HSE06 single point in our DFT code, 4 runs (162 atoms): 441 to 840 s each on 16 vCPUs (AMD EPYC, Intel Xeon)."]}